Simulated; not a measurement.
{"title": "First ligand exchange, on hydroxylated α-Al₂O₃(0001), with 15.3 bridging OH per nm²: BCl₃ binds at O–H and loses Cl as HCl", "sort": "first ligand exchange", "process": "Steps of this sort occur in a precursor's half-cycle of atomic layer deposition. These molecules and this surface are one of many combinations that were calculated for comparison, and need not be a working process.", "equation": "O–H* + BCl₃ → O–BCl₂* + HCl", "notation": "A star marks what is bound to the surface.", "surface": "hydroxylated α-Al₂O₃(0001), with 15.3 bridging OH per nm²", "molecules": ["BCl₃, boron trichloride", "HCl, hydrogen chloride"], "series": [{"series": "on several surfaces: BCl₃ binds at X–H and loses Cl as HCl", "what_changes": "the surface", "here": "hydroxylated α-Al₂O₃(0001), with 15.3 bridging OH per nm²"}, {"series": "on hydroxylated α-Al₂O₃(0001), with 15.3 bridging OH per nm²: MCl₃ binds at O–H and loses Cl as HCl", "what_changes": "the central atom M", "here": "B"}, {"series": "on hydroxylated α-Al₂O₃(0001), with 15.3 bridging OH per nm²: BL₃ binds at O–H and loses L as HL", "what_changes": "the ligand L", "here": "Cl"}, {"series": "on hydroxylated α-Al₂O₃(0001), with 15.3 bridging OH per nm²: BCl₃ loses one Cl after another, the first as it arrives from the gas", "what_changes": "the number of ligands already lost", "here": 0}], "method": {"slab": "The slab was cut from the bulk crystal, with 4 Al–O₃–Al layers, of which the lowest is held. Each outer Al was replaced by three H. Its back is bare and relaxed. The cell has r²SCAN+rVV10's own lattice constants. For this record DFT relaxed all but the 35 held atoms of the slab's 154 (Al₄₉H₂₁O₈₄), in a periodic cell of 12.58 by 12.58 Å at 120° (1.37 nm²) that is 22.5 Å high.", "dft": "Plane-wave PAW DFT in our DFT code, with a cutoff of 540 eV (around which the plane waves fade out), the Γ point alone, Gaussian smearing of 0.01 eV and a dipole correction. Each gas is one molecule in a box, at the same cutoff. Structures were converged on r²SCAN+rVV10's own forces, to 0.03 eV/Å unless a doubt says otherwise, by our optimiser, in which a learned potential only chooses the next point. Each energy is then a single point with a search for lower electronic states, magnetic ones included. The values in HSE06-D3(BJ), rev-vdW-DF2, RPBE and ωB97M-V are such single points on r²SCAN+rVV10's structures, and not those methods' own minima or saddles. RPBE has no dispersion term, so can put a state that dispersion binds, as it does a large adsorbed molecule, far too high.", "search": "Paths were searched with the potential PET-MAD (PET-MAD-S 1.6, learned from r²SCAN without spin), with D3(BJ) added. From 18 choices of reacting atoms it relaxed 198 poses with the bonds half made, tried to climb from 23 of them to saddles, and drove the bonds from 20 other starts, and found 21 paths, repeats included. The choices were of these sorts: at an OH bonded to two Al, with that group's own hydrogen; at an OH bonded to two Al, with the proton of a neighbour, an OH bonded to two Al. A second learned potential made 141 further searches for saddles and relaxed 200 poses of the adsorbed gas. 4 of the lowest paths were then tried in DFT. The record gives one that runs downhill from the gas if there is one, and otherwise the lowest, preferring those without side reactions. Each saddle has a negative curvature in DFT, and was followed down on both sides. A lower path, or another reaction altogether, may exist. Any barrier between the gas and the path's start wasn't searched for in DFT.", "zero_point_terms": "They are harmonic, from the vibrations of 12 atoms at and around the reacting bonds, with all the others held. Each is for r²SCAN+rVV10's own states, and needn't suit a method whose value is between others.", "warnings": "The optimiser's points go through the program's interface for dynamics, which can warn of a trajectory's energy whenever the search jumps to an unrelated structure. A real change of electronic state at a given structure shows against its single point, and is then listed as a doubt."}, "known_errors": ["This sort of step missed our check against measurements. Against 4 measured apparent activation energies, of silanes with silica's OH and of water with Al–CH₃, with zero-point terms added, r²SCAN+rVV10 was off by 0.27 eV on average (31% of their mean size), and too low in 2. On the same structures the error was 0.26 eV (30%) in HSE06-D3(BJ), 0.28 eV (33%) in rev-vdW-DF2, 0.48 eV (56%) in RPBE. Of 5 differences over 0.3 eV between those cases, r²SCAN+rVV10 had the right sign in 3, and was off by 0.45 eV (55%) on average. One reference was measured in supercritical CO₂, and one is our slope through two measured rates. No barrier of a metal precursor, or on a nitride, was checked. As a rough test of energies, one molecule's ligand exchanges in r²SCAN+rVV10 released this share of a whole cycle's measured heat, which includes the film's condensation: 72% for Al₂O₃.", "In 97 random steps of this kind, searched with one potential, a second search with twice the tries found a path more than 0.1 eV lower, or one with no barrier, in 16, where barriers averaged 0.9 eV. Three slower ones hadn't ended, and neither search can find a mechanism that wasn't among its routes.", "On our structures, mostly of non-metals, VASP's single points repeated 133 of r²SCAN+rVV10's barriers to 0.008 eV on average (1% of their mean size), and 159 reaction energies to 0.012 eV (1%). A finer k-mesh moved such values by under 0.01 eV on average (under 1%), and by 0.17 eV at most.", "Energies are electronic ones, extrapolated to no smearing, with no zero-point, thermal or entropy terms and no spin–orbit coupling. They hold for this slab and coverage, and the slab's size wasn't varied for this case."], "doubts": ["Some of these results are doubtful; see the notes after them."], "reacting_bonds": {"site_and_mechanism": "at an OH bonded to two Al, with the proton of a neighbour, an OH bonded to two Al", "bonds_to_form": ["H144–Cl157", "B155–O128"], "bonds_to_break": ["O124–H144"], "pairs_that_the_search_drew_together": ["H151–O124"], "bonds_free_to_break_or_stay": ["B155–Cl157", "O128–H151"]}, "outcome": "Two saddles were found on the path. The path's largest rise is from the path's start to the products apart.", "values": [{"quantity": "barrier", "definition": "The energy of saddle 1 less that of the path's start. It's the path's largest rise from a minimum to a later saddle.", "eV": {"r²SCAN+rVV10": 0.35, "HSE06-D3(BJ)": 0.4, "rev-vdW-DF2": 0.28, "RPBE": 0.38, "ωB97M-V": 0.43}, "agreement": "The slab's 4 methods with dispersion span 0.15 eV, or 43% of r²SCAN+rVV10's value.", "zero_point_term_to_add_eV": {"r²SCAN+rVV10": -0.11}}, {"quantity": "saddle's energy from the gas", "definition": "The energy of saddle 1 less that of the reactants apart. It's negative where the saddle lies below the gas's level.", "eV": {"r²SCAN+rVV10": -1.15, "HSE06-D3(BJ)": -1.25, "rev-vdW-DF2": -1.12, "RPBE": 0.06, "ωB97M-V": -1.1}, "agreement": "The slab's 4 methods with dispersion agree on the sign, and span 0.15 eV, or 13% of r²SCAN+rVV10's value. RPBE, without dispersion, has the opposite sign to r²SCAN+rVV10.", "zero_point_term_to_add_eV": {"r²SCAN+rVV10": -0.1}}, {"quantity": "reverse barrier, with further reactions", "definition": "The energy of saddle 1 less that of the path's end. It's the largest such rise on the way back from the path's end. It isn't that of the equation as written, since other bonds have changed too (in the path's end, H144–Cl157 parted).", "eV": {"r²SCAN+rVV10": 0.26, "HSE06-D3(BJ)": 0.24, "rev-vdW-DF2": 0.21, "RPBE": 0.35, "ωB97M-V": 0.22}, "agreement": "The slab's 4 methods with dispersion span 0.05 eV, or 19% of r²SCAN+rVV10's value.", "zero_point_term_to_add_eV": {"r²SCAN+rVV10": -0.02}}, {"quantity": "largest rise", "definition": "Each method's own largest rise from one state to a later one, between the reactants and the products, among the states that it calculated. In r²SCAN+rVV10 it's from the path's start to the products apart.", "eV": {"r²SCAN+rVV10": 0.77, "HSE06-D3(BJ)": 0.85, "rev-vdW-DF2": 0.71, "RPBE": 0.38, "ωB97M-V": 0.75}, "agreement": "The slab's 4 methods with dispersion span 0.14 eV, or 18% of r²SCAN+rVV10's value.", "zero_point_term_to_add_eV": {"r²SCAN+rVV10": -0.13}}, {"quantity": "adsorption energy", "definition": "The energy of the path's start less that of the reactants apart. It's negative where the gas binds. In that state O128–B155 formed already, though none of the step's bonds has parted. The value includes a change of the surface's own, in which Al100–O128 parted. Only places near the reacting sites were searched.", "eV": {"r²SCAN+rVV10": -1.49, "HSE06-D3(BJ)": -1.65, "rev-vdW-DF2": -1.4, "RPBE": -0.32, "ωB97M-V": -1.53}, "agreement": "The slab's 4 methods with dispersion agree on the sign, and span 0.25 eV, or 17% of r²SCAN+rVV10's value. RPBE, without dispersion, has the same sign as r²SCAN+rVV10.", "zero_point_term_to_add_eV": {"r²SCAN+rVV10": 0.01}}, {"quantity": "reaction energy", "definition": "The energy of the products apart less that of the reactants apart. It's negative where the step releases energy. The surface after was relaxed from this path's end, and may not be in its lowest form.", "eV": {"r²SCAN+rVV10": -0.72, "HSE06-D3(BJ)": -0.8, "rev-vdW-DF2": -0.69, "RPBE": -0.13, "ωB97M-V": -0.79}, "agreement": "The slab's 4 methods with dispersion agree on the sign, and span 0.11 eV, or 15% of r²SCAN+rVV10's value. RPBE, without dispersion, has the same sign as r²SCAN+rVV10.", "zero_point_term_to_add_eV": {"r²SCAN+rVV10": -0.12}}, {"quantity": "reaction energy before anything leaves, with further reactions", "definition": "The energy of the path's end less that of the reactants apart. It isn't that of the equation as written, since other bonds have changed too (in the path's end, H144–Cl157 parted).", "eV": {"r²SCAN+rVV10": -1.41, "HSE06-D3(BJ)": -1.49, "rev-vdW-DF2": -1.33, "RPBE": -0.3, "ωB97M-V": -1.32}, "agreement": "The slab's 4 methods with dispersion agree on the sign, and span 0.17 eV, or 12% of r²SCAN+rVV10's value. RPBE, without dispersion, has the same sign as r²SCAN+rVV10.", "zero_point_term_to_add_eV": {"r²SCAN+rVV10": -0.08}}, {"quantity": "desorption energy of what leaves, with further reactions", "definition": "The energy of the products apart less that of the path's end. It includes the surface's relaxation afterwards, and no barrier to it was searched for. It isn't that of the equation as written, since other bonds have changed too (in the path's end, H144–Cl157 parted).", "eV": {"r²SCAN+rVV10": 0.69, "HSE06-D3(BJ)": 0.69, "rev-vdW-DF2": 0.64, "RPBE": 0.16, "ωB97M-V": 0.54}, "agreement": "The slab's 4 methods with dispersion agree on the sign, and span 0.15 eV, or 22% of r²SCAN+rVV10's value. RPBE, without dispersion, has the same sign as r²SCAN+rVV10.", "zero_point_term_to_add_eV": {"r²SCAN+rVV10": -0.04}}], "rate_constants": {"about": "log₁₀ of rates in s⁻¹ over one saddle at one site, by harmonic transition-state theory. Each takes its method's energies, and r²SCAN+rVV10's quantum vibrations of the atoms that the zero-point terms cover, with those under 50 cm⁻¹ raised to that. The spread is that of the methods with dispersion. It isn't the whole error, since tunnelling, other paths, anharmonic motion and the other atoms' entropy are left out. None is given where a barrier is too low for the theory, or from a molecule that the method binds by under 3kT. They haven't been checked against measurements, and aren't rates of growth or etching.", "tables": [{"of": "From the path's start over saddle 1. The molecule can desorb instead, so this doesn't rank gases by how readily they react. The products lie above this saddle, so the whole step can be far slower.", "rates": [{"celsius": 100, "log10_per_second": {"r²SCAN+rVV10": 9.5, "HSE06-D3(BJ)": 8.8, "rev-vdW-DF2": 10.3, "RPBE": 9.0, "ωB97M-V": 8.3}, "spread_in_decades": 2.0}, {"celsius": 200, "log10_per_second": {"r²SCAN+rVV10": 10.2, "HSE06-D3(BJ)": 9.6, "rev-vdW-DF2": 10.9, "RPBE": 9.8, "ωB97M-V": 9.2}, "spread_in_decades": 1.7}, {"celsius": 300, "log10_per_second": {"r²SCAN+rVV10": 10.6, "HSE06-D3(BJ)": 10.2, "rev-vdW-DF2": 11.2, "RPBE": 10.3, "ωB97M-V": 9.9}, "spread_in_decades": 1.3}, {"celsius": 400, "log10_per_second": {"r²SCAN+rVV10": 11.0, "HSE06-D3(BJ)": 10.6, "rev-vdW-DF2": 11.4, "RPBE": 10.7, "ωB97M-V": 10.3}, "spread_in_decades": 1.1}]}]}, "notes": ["A separate search over sites and conformers found no product of this equation alone that lies more than 0.05 eV below this path's."], "states": {"about": "All of these are r²SCAN+rVV10's, unless a key names another method. An atom's number is its place in the cell, and a bonded neighbour is any atom within about 1.3 times the sum of the covalent radii, which at a saddle can be a mere contact. Energies count from the surface before the step, with any arriving gas far away. An imaginary wavenumber is from DFT's curvature along a direction that the optimiser's model gave, so its size is a lower limit. Stiff vibrations are the harmonic ones above 1300 cm⁻¹, of the atoms around the reacting bonds alone. A slab's gap and edges are those of the whole thin slab at its k-points, surface states and underside included, so they aren't the material's own. Where a molecule has no bound empty level, its LUMO is a state of its box. The dipole is the whole cell's, and is positive where its positive end is on top.", "in_order": [{"state": "the surface before the step", "is": "a minimum", "lengths_Å": {"O124–H144": 0.96, "H151–O124": 2.08, "O128–H151": 0.97}, "stiff_vibrations_per_cm": [3615, 3895], "bonded_neighbours_Å": {"O124": "H144 0.96, Al110 1.82, Al103 1.93", "O128": "H151 0.97, Al109 1.82, Al100 1.93", "H144": "O124 0.96", "H151": "O128 0.97"}, "bader_charges_e": {"O124": -1.44, "O128": -1.5, "H144": 0.57, "H151": 0.62}, "gap_eV": {"r²SCAN+rVV10": 5.0, "HSE06-D3(BJ)": 5.69}, "band_edges_from_the_vacuum_eV": {"r²SCAN+rVV10": {"highest_filled": -5.57, "lowest_empty": -0.57}, "HSE06-D3(BJ)": {"highest_filled": -6.32, "lowest_empty": -0.63}}, "dipole_e_Å": 0.84}, {"state": "the arriving gas", "is": "a molecule of BCl₃", "lengths_Å": {"B155–Cl157": 1.74}, "bonded_neighbours_Å": {"B155": "Cl156 1.74, Cl157 1.74, Cl158 1.74", "Cl157": "B155 1.74"}, "bader_charges_e": {"B155": 2.12, "Cl157": -0.71}, "homo_lumo_gap_eV": {"r²SCAN+rVV10": 5.6, "HSE06-D3(BJ)": 6.52}}, {"state": "the path's start", "is": "a minimum", "energy_eV": -1.49, "lengths_Å": {"H144–Cl157": 2.4, "B155–O128": 1.47, "O124–H144": 0.96, "H151–O124": 2.26, "B155–Cl157": 1.87, "O128–H151": 1.0}, "stiff_vibrations_per_cm": [1430, 3060, 3813], "bonded_neighbours_Å": {"O124": "H144 0.96, Al110 1.79, Al103 1.89", "O128": "H151 1.00, B155 1.47, Al109 2.03", "H144": "O124 0.96", "H151": "O128 1.00", "B155": "O128 1.47, Cl157 1.87, Cl156 1.88, Cl158 1.89", "Cl157": "B155 1.87"}, "bader_charges_e": {"O124": -1.48, "O128": -1.53, "H144": 0.6, "H151": 0.66, "B155": 2.15, "Cl157": -0.72, "sum over the atoms from the gas": 0.01}, "gap_eV": {"r²SCAN+rVV10": 5.44, "HSE06-D3(BJ)": 6.26}, "dipole_e_Å": -0.08, "other_bonds_since_the_reactants": "Al100–O128 parted"}, {"state": "saddle 1", "is": "a saddle", "energy_eV": -1.15, "lengths_Å": {"H144–Cl157": 2.3, "B155–O128": 1.43, "O124–H144": 0.97, "H151–O124": 1.24, "B155–Cl157": 1.91, "O128–H151": 1.27}, "angles_deg": {"O124–H144–Cl157": 127, "B155–Cl157–H144": 89, "Cl157–B155–O128": 113, "H151–O128–B155": 106}, "imaginary_wavenumber_per_cm": 978, "stiff_vibrations_per_cm": [1713, 3663], "bonded_neighbours_Å": {"O124": "H144 0.97, H151 1.24, Al110 1.88, Al103 2.16", "O128": "B155 1.43, Al109 2.00", "H144": "O124 0.97", "H151": "O124 1.24", "B155": "O128 1.43, Cl156 1.89, Cl157 1.91, Cl158 1.93", "Cl157": "B155 1.91"}, "bader_charges_e": {"O124": -1.39, "O128": -1.58, "H144": 0.61, "H151": 0.64, "B155": 2.14, "Cl157": -0.71}, "gap_eV": {"r²SCAN+rVV10": 5.44, "HSE06-D3(BJ)": 6.27}, "dipole_e_Å": -0.16, "other_bonds_since_the_reactants": "Al100–O128 parted"}, {"state": "intermediate 1", "is": "a minimum", "energy_eV": -1.44, "lengths_Å": {"H144–Cl157": 2.16, "B155–O128": 1.37, "O124–H144": 0.98, "H151–O124": 1.01, "B155–Cl157": 1.98, "O128–H151": 2.29}}, {"state": "saddle 2", "is": "a saddle", "energy_eV": -1.24, "lengths_Å": {"H144–Cl157": 1.73, "B155–O128": 1.33, "O124–H144": 1.08, "H151–O124": 1.0, "B155–Cl157": 2.72, "O128–H151": 2.3}, "angles_deg": {"O124–H144–Cl157": 156, "B155–Cl157–H144": 84, "Cl157–B155–O128": 106, "H151–O128–B155": 107}, "imaginary_wavenumber_per_cm": 78, "stiff_vibrations_per_cm": [1335, 1540, 2078, 3236], "bonded_neighbours_Å": {"O124": "H151 1.00, H144 1.08, Al110 1.91, Al103 2.05", "O128": "B155 1.33, Al109 1.89, Al100 2.25", "H144": "O124 1.08", "H151": "O124 1.00", "B155": "O128 1.33, Cl156 1.81, Cl158 1.83", "Cl157": "none"}, "bader_charges_e": {"O124": -1.41, "O128": -1.66, "H144": 0.6, "H151": 0.65, "B155": 2.19, "Cl157": -0.7}, "gap_eV": {"r²SCAN+rVV10": 5.13, "HSE06-D3(BJ)": 5.75}, "dipole_e_Å": -0.29}, {"state": "the path's end", "is": "a minimum", "energy_eV": -1.41, "lengths_Å": {"H144–Cl157": 1.54, "B155–O128": 1.31, "O124–H144": 1.22, "H151–O124": 0.98, "B155–Cl157": 3.99, "O128–H151": 2.33}, "stiff_vibrations_per_cm": [1431, 1435, 3384], "bonded_neighbours_Å": {"O124": "H151 0.98, H144 1.22, Al110 1.88, Al103 2.02", "O128": "B155 1.31, Al109 1.90, Al100 2.23", "H144": "O124 1.22, Cl157 1.54", "H151": "O124 0.98", "B155": "O128 1.31, Cl156 1.80, Cl158 1.80", "Cl157": "H144 1.54"}, "bader_charges_e": {"O124": -1.42, "O128": -1.64, "H144": 0.54, "H151": 0.64, "B155": 2.22, "Cl157": -0.67}, "gap_eV": {"r²SCAN+rVV10": 4.98, "HSE06-D3(BJ)": 5.8}, "dipole_e_Å": -0.18}, {"state": "the surface after the step", "is": "a minimum", "lengths_Å": {"B155–O128": 1.3, "H151–O124": 0.97, "O128–H151": 2.35}, "stiff_vibrations_per_cm": [1468, 3671], "bonded_neighbours_Å": {"O124": "H151 0.97, Al110 1.81, Al103 1.91", "O128": "B155 1.30, Al109 1.90, Al100 2.27", "H151": "O124 0.97", "B155": "O128 1.30, Cl156 1.80, Cl158 1.81"}, "bader_charges_e": {"O124": -1.49, "O128": -1.63, "H151": 0.61, "B155": 2.22}, "gap_eV": {"r²SCAN+rVV10": 5.13, "HSE06-D3(BJ)": 6.01}, "band_edges_from_the_vacuum_eV": {"r²SCAN+rVV10": {"highest_filled": -6.12, "lowest_empty": -0.99}, "HSE06-D3(BJ)": {"highest_filled": -6.89, "lowest_empty": -0.88}}, "dipole_e_Å": 0.42}, {"state": "the leaving gas", "is": "a molecule of HCl", "lengths_Å": {"H144–Cl157": 1.28}, "stiff_vibrations_per_cm": [2972], "bonded_neighbours_Å": {"H144": "Cl157 1.28", "Cl157": "H144 1.28"}, "bader_charges_e": {"H144": 0.29, "Cl157": -0.29}, "homo_lumo_gap_eV": {"r²SCAN+rVV10": 7.77, "HSE06-D3(BJ)": 8.29}}]}, "structures": {"about": "Positions in Å of the reacting groups and the atoms that hold them, with the vacuum along +z. The slab is periodic in its plane, so two bonded atoms may be printed a cell apart. The minima and saddles are r²SCAN+rVV10's.", "the path's start": "Al100 1.69 5.23 11.26; Al103 5.40 8.30 11.40; Al109 3.61 3.07 11.74; Al110 2.71 7.78 11.74; O124 4.25 7.33 12.53; O128 3.49 4.57 13.10; H144 4.44 7.29 13.47; H151 4.31 5.09 12.85; B155 3.44 4.53 14.57; Cl156 3.84 2.84 15.29; Cl157 4.65 5.75 15.30; Cl158 1.73 5.01 15.24", "saddle 1": "Al100 1.68 5.22 11.29; Al103 5.43 8.28 11.33; Al109 3.61 3.17 11.77; Al110 2.65 7.79 11.71; O124 4.16 7.08 12.59; O128 3.41 4.74 12.99; H144 4.39 7.30 13.51; H151 3.92 5.87 12.71; B155 3.39 4.67 14.42; Cl156 3.70 2.98 15.19; Cl157 4.68 5.81 15.24; Cl158 1.72 5.25 15.20", "saddle 2": "Al100 1.72 5.19 11.38; Al103 5.45 8.33 11.33; Al109 3.59 3.11 11.76; Al110 2.67 7.78 11.70; O124 4.26 7.22 12.58; O128 3.19 4.53 12.94; H144 4.44 7.19 13.64; H151 4.56 6.29 12.40; B155 3.13 4.47 14.27; Cl156 3.97 3.20 15.26; Cl157 4.78 6.44 15.17; Cl158 1.75 5.19 15.23", "the path's end": "Al100 1.72 5.19 11.37; Al103 5.43 8.33 11.37; Al109 3.60 3.10 11.73; Al110 2.69 7.78 11.70; O124 4.25 7.30 12.63; O128 3.19 4.53 12.91; H144 4.38 7.68 13.79; H151 4.59 6.38 12.62; B155 3.23 4.57 14.21; Cl156 4.54 3.90 15.24; Cl157 4.56 8.18 15.23; Cl158 1.93 5.27 15.25"}, "notes_on_the_results": {"doubts": ["By the path's end, H144–Cl157 parted too. The equation doesn't show that, and the energies include it."]}, "run_times": ["search for the step's paths with the learned potential PET-MAD and D3(BJ) (158 atoms): 4,204 s on 16 vCPUs (Intel Xeon).", "first guesses at the step's saddles with the learned potential PET-MAD and D3(BJ) (158 atoms): 318 s on 16 vCPUs (Intel Xeon).", "searches for saddles and their ends with a learned potential, and not DFT, 3 runs (158 atoms): 26 to 439 s each on one shared H100.", "turning groups about their bonds, with no energies: 3 s on 4 vCPUs (Intel Xeon).", "relaxations with a learned potential, and not DFT, 2 runs (156 to 158 atoms): 26 to 38 s each on one shared H100.", "checks of the proposed structures with the learned potential PET-MAD and D3(BJ), 2 runs (158 atoms): 42 to 216 s each on 8 vCPUs (AMD EPYC, Intel Xeon).", "r²SCAN+rVV10 relaxation in our DFT code, with the learned potential PET-MAD choosing the steps, 10 runs (154 to 158 atoms): 29 to 56 s each on 16 vCPUs (AMD EPYC).", "r²SCAN+rVV10 single point in our DFT code, with a search for lower electronic states, 15 runs (154 to 158 atoms): 39 to 82 s each on 16 vCPUs (AMD EPYC, Intel Xeon).", "r²SCAN+rVV10 relaxation of a molecule in our DFT code, with the learned potential PET-MAD choosing the steps, 2 runs (2 to 4 atoms): 16 to 18 s each on 8 vCPUs (AMD EPYC).", "r²SCAN+rVV10 single point of a molecule in our DFT code, with a search for lower electronic states, 2 runs (2 to 4 atoms): 18 to 23 s each on 8 vCPUs (AMD EPYC).", "r²SCAN+rVV10 search for saddles and their ends in our DFT code, with the learned potential PET-MAD choosing the steps (158 atoms): 1,650 s on 16 vCPUs (AMD EPYC).", "search for the lowest product with the learned potential PET-MAD and D3(BJ) (158 atoms): 417 s on 16 vCPUs (Intel Xeon).", "rev-vdW-DF2 single point of a molecule in our DFT code, with a search for lower electronic states, 2 runs (2 to 4 atoms): 17 to 18 s each on 8 vCPUs (AMD EPYC).", "RPBE single point of a molecule in our DFT code, with a search for lower electronic states, 2 runs (2 to 4 atoms): 8 to 11 s each on 8 vCPUs (AMD EPYC, Intel Xeon).", "HSE06-D3(BJ) single point of a molecule in our DFT code, with a search for lower electronic states, 2 runs (2 to 4 atoms): 15 to 24 s each on 8 vCPUs (AMD EPYC, Intel Xeon).", "ωB97M-V single point of a molecule in our DFT code, with a search for lower electronic states, 2 runs (2 to 4 atoms): 44 to 57 s each on 8 vCPUs (AMD EPYC, Intel Xeon).", "rev-vdW-DF2 single point in our DFT code, with a search for lower electronic states (154 atoms): 28 s on 16 vCPUs (AMD EPYC).", "RPBE single point in our DFT code, with a search for lower electronic states (154 atoms): 21 s on 16 vCPUs (AMD EPYC).", "HSE06-D3(BJ) single point in our DFT code, with a search for lower electronic states (154 atoms): 16 s on one H200.", "ωB97M-V single point in our DFT code, with a search for lower electronic states (154 atoms): 19 s on one H200.", "rev-vdW-DF2 single points on 5 structures in our DFT code, with a search for lower electronic states (158 atoms): 251 s on 16 vCPUs (AMD EPYC).", "RPBE single points on 5 structures in our DFT code, with a search for lower electronic states (158 atoms): 165 s on 16 vCPUs (Intel Xeon).", "HSE06-D3(BJ) single points on 5 structures in our DFT code, with a search for lower electronic states (158 atoms): 65 s on one H200.", "ωB97M-V single points on 5 structures in our DFT code, with a search for lower electronic states (158 atoms): 107 s on one H200.", "r²SCAN+rVV10 force constants by finite differences in our DFT code, 6 runs (154 to 158 atoms): 270 to 612 s each on 16 vCPUs (AMD EPYC).", "r²SCAN+rVV10 force constants by finite differences in our DFT code, 2 runs (2 to 4 atoms): 35 to 77 s each on 8 vCPUs (AMD EPYC, Intel Xeon)."]}